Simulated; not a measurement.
{"formula": "Nb2VSn", "space_group": "P4_2/mmc", "property": "Bader charges", "method": {"name": "r²SCAN, with Bader's analysis of the density", "program": "our DFT code", "known_error": "In our tests on over 100 crystals, our DFT code's and VASP's mean charges of an element differed by 0.01 e in the median, and by about 0.3 e at most, in perchlorates, where our DFT code's match a calculation with all the electrons."}, "notes": ["A Bader charge is not an oxidation state: in a salt it's usually smaller, and in an alloy it also counts how the atoms share the space.", "Our own script averages the atoms' charges, and gives any maximum of the density on a bond between two like atoms of a non-metal or metalloid to those atoms.", "Electrons between the atoms, as in an electride, count as an atom's unless the density has a maximum there.", "The values leave out spin–orbit coupling.", "The remaining notes are on the crystal's structure and ground state.", "r²SCAN can give a metal moments that are too large, or that the real one lacks, and can choose the wrong order."], "values": {"mean_charges_e": {"Nb": 0.31, "V": 0.44, "Sn": -1.07}, "mean_basin_volumes_Å3": {"Nb": 17.2, "V": 14.1, "Sn": 22.8}}, "structure": {"cell": {"a": 5.23, "c": 5.22}, "sites": [["Nb", "4j", 0.2475, 0, 0], ["V", "2f", 0.5, 0.5, 0.25], ["Sn", "2c", 0, 0.5, 0]], "relaxed_in": "r²SCAN", "starting_structure": "a calculated one from the Open Quantum Materials Database"}, "ground_state": {"method": "r²SCAN", "program": "our DFT code", "energy_above_hull_meV_per_atom": 44, "magnetic_order": "antiferromagnetic"}, "run_times": {"this_property": ["Our DFT code, r²SCAN single point with Bader charges (16 atoms, 320 k-points, spin-polarised): 44 s on 16 vCPUs (Intel Xeon)."]}}